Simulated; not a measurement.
{"formula": "Tl4PbTe3", "space_group": "I4/mcm", "property": "relaxed structure and formation energy", "method": {"name": "r²SCAN+rVV10", "program": "dft", "known_error": "On compounds with a large volume per atom in our tests, it missed measured formation enthalpies by 0.06 eV per atom and volumes by 1.7% on average. Its competing phases and elements may have used any of our builds. Put on one zero, their energies agreed within 0.13 meV per atom in nine of ten, but about one magnetic run in fifty ended in another state."}, "notes": ["A learned potential took the relaxation's first steps, and DFT finished it. No distortion of lower symmetry was looked for, except any that an order of spins or orbitals brings, so the crystal may be unstable against one.", "The values with spin–orbit coupling rest on a further run, with no atom moved. All the others leave it out. In our tests on four compounds of Pb, formation energies lay 0.12 eV per atom below measured enthalpies on average without the coupling, and 0.03 below with it.", "The hull is built from a list of measured and predicted phases of these elements, in the same method. Most of those were relaxed by a learned potential and then loosely by DFT, which in a few left the potential's cell as it was.", "Without spin–orbit coupling, which lowers free atoms of Tl, Pb, Bi and Po, the cohesive energy is too high.", "A label such as Te1 counts that element's sites, in the structure's order.", "The formation energy is relative to hcp Tl, fcc Pb and trigonal Te.", "Our list of phases has no other structure of this formula, so none was compared.", "Its two gaps alone don't show whether spin–orbit coupling has inverted the bands.", "Without spin–orbit coupling, the gap in r²SCAN+rVV10 of a compound of Pb, Bi or Po can be far wider than the real one, as it is in PbTe and Bi₂Te₃.", "With spin–orbit coupling a gap in r²SCAN+rVV10 is usually too narrow, unless the bands are inverted, so it needn't be nearer the real one than the gap without."], "caution": "Some of these results are doubtful; see the notes after them.", "values": {"formation_energy_eV_per_atom": -0.394, "energy_above_hull_meV_per_atom": 0, "cohesive_energy_eV_per_atom": 2.9, "band_gap_eV": 0.36, "gap_is_direct": true, "least_direct_gap_eV": 0.36, "density_g_per_cm3": 9.05, "volume_Å3_per_atom": 32.3, "magnetic_order": "none", "formation_energy_with_spin_orbit_eV_per_atom": -0.326, "band_gap_with_spin_orbit_eV": 0.07, "least_direct_gap_with_spin_orbit_eV": 0.07, "dimensions_of_bonding": 3, "is_polar": false, "nearest_neighbours_Å": {"Tl–Te": 3.18, "Pb–Te": 3.28}, "neighbours": {"Tl": "5 Te (1 at 3.18, 2 at 3.47 and 2 at 3.59 Å) and 4 Tl (2 at 3.50, 1 at 3.51 and 1 at 3.66 Å)", "Pb": "6 Te (2 at 3.28 and 4 at 3.31 Å) [PbTe₆ octahedron]", "Te1": "2 Pb at 3.28 Å and 8 Tl at 3.59 Å", "Te2": "6 Tl (2 at 3.18 and 4 at 3.47 Å) and 2 Pb at 3.31 Å"}, "shortest_distances_of_other_pairs_Å": {"Tl–Pb": 4.0}, "lowest_mixture_of_other_formulas": [{"formula": "Tl2Te", "space_group": "C2/c", "share_of_atoms": 0.75, "formation_energy_eV_per_atom": -0.342, "structure_is_from": "the Materials Project"}, {"formula": "PbTe", "space_group": "Fm-3m", "share_of_atoms": 0.25, "formation_energy_eV_per_atom": -0.489, "structure_is_from": "the Materials Project"}], "energy_above_that_mixture_meV_per_atom": -15}, "measured": ["Measured at an unlisted temperature: a = 8.849 Å and c = 13.059 Å (Inorganic Materials (USSR) 24, 1265, 1988; COD 1539243). The relaxed volume is 1.1% larger. In the measured cell, the relaxed fractional coordinates put every atom within 0.03 Å of its measured place.", "Measured: band gap 0.19 eV (tetragonal, single crystal, ellipsometry / UV-vis diffuse reflectance).", "Measured: density 9.07 g/cm³ (tetragonal, experimental density).", "Measured: density 9.161 g/cm³ (tetragonal, calculated from measured lattice parameters, X-ray).", "Measured: volume 31.96 Å³/atom (diffraction)."], "structure": {"cell": {"a": 8.87, "c": 13.137}, "sites": [["Tl", "16l", 0.146, 0.646, 0.1605], ["Pb", "4c", 0, 0, 0], ["Te", "4a", 0, 0, 0.25], ["Te", "8h", 0.3356, 0.8356, 0]], "relaxed_in": "r²SCAN+rVV10", "before_relaxation": {"source": "a measured one from the Crystallography Open Database", "space_group": "I4/mcm", "cell": {"a": 8.849, "c": 13.059}, "sites": [["Tl", "16l", 0.1476, 0.6476, 0.162], ["Pb", "4c", 0, 0, 0], ["Te", "4a", 0, 0, 0.25], ["Te", "8h", 0.336, 0.836, 0]]}}, "notes_on_the_results": {"notes": ["With a gap as narrow as this crystal's, r²SCAN+rVV10 can put the wrong valley lowest, as it does in Ge.", "Through its 5 Te, Tl shares faces with 1 Tl and 2 Pb, edges with 7 Tl, and corners with 12 Tl (Tl–Te–Tl 58 to 148°) and 4 Pb. Through its 6 Te, Pb shares faces with 8 Tl, and corners with 16 Tl and 6 Pb (Pb–Te–Pb 142 to 180°).", "The relaxed crystal is itself among the listed phases, one from the Materials Project, and the Materials Project or the COD lists a sample in its space group.", "No moments survive from a start with parallel spins.", "The band gap is direct, at Γ."]}, "run_times": {"relaxation_and_ground_state": ["r²SCAN+rVV10 single point, 4 runs (16 atoms): from 13 s (3×3×3 k-mesh, light settings) to 23 s (16 k-points, spin-polarised) on 4 vCPUs (AMD EPYC), summing to 68 s.", "r²SCAN+rVV10 relaxation, 2 runs (16 atoms, 75 k-points): 11 s (2 steps) and 15 s (6 steps) on 16 vCPUs (AMD EPYC).", "r²SCAN+rVV10 single point with band energies (16 atoms, 75 k-points, bands at 34 k-points): 10 s on 16 vCPUs (AMD EPYC).", "r²SCAN+rVV10 single point with band energies (16 atoms, 75 k-points, bands at 3 k-points): 19 s on 4 vCPUs (AMD EPYC).", "r²SCAN+rVV10+SOC single point with band energies, 2 runs (16 atoms, 3×3×3 k-mesh): 20 s (bands at 9 k-points) and 23 s (with a search for the band edges over many further k-points) on 16 vCPUs (AMD EPYC).", "Together these used 27 vCPU-minutes."]}}